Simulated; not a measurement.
{"material": "amorphous Hf₈₀Ti₂₀ oxide", "nominal_atomic_percent": {"Hf": 26.67, "O": 66.67, "Ti": 6.67}, "how_its_cells_were_made": "The learned potential PET-MAD-S 1.6 cooled 6 melts of about 102 atoms (starting temperature 4200 to 4500 K) at 93 to 98 K/ps, with its pressure corrected to DFT's, to 45% of their starting temperature, and then to 300 K in a few ps. VASP, in r²SCAN+rVV10 without spin, then relaxed each glass's atoms and volume at 0 K. Springs kept the hot anions from pairing. So fast a quench leaves more disorder than a real glass has, and the composition may really crystallise or unmix.", "cell": "Number 5 of 6. One cell's values scatter about the glass's.", "atoms_in_the_cell": {"Hf": 27, "O": 68, "Ti": 7}, "structure": {"method": "A learned potential's quench, last relaxed in r²SCAN+rVV10 by our DFT code.", "cubic_cell_side_angstrom": 10.847, "positions_angstrom": {"Hf": [[10.43, 8.71, 4.93], [9.98, 6.21, 1.19], [4.96, 7.69, 5.16], [10.75, 1.54, 0.0], [7.04, 10.5, 7.52], [1.94, 6.03, 3.5], [5.42, 10.69, 4.82], [4.07, 2.93, 3.57], [9.64, 4.69, 8.51], [7.77, 3.36, 6.13], [6.47, 0.63, 1.88], [3.7, 6.53, 0.48], [8.84, 3.24, 1.61], [1.25, 7.66, 8.23], [5.37, 3.88, 0.67], [5.73, 5.44, 8.33], [4.46, 2.55, 7.32], [8.71, 0.71, 4.44], [10.17, 10.49, 7.86], [1.12, 0.42, 2.96], [4.2, 8.84, 9.33], [1.95, 3.67, 1.04], [0.65, 2.57, 5.41], [1.14, 9.21, 0.23], [2.4, 10.26, 6.24], [7.06, 5.57, 2.68], [8.94, 9.05, 1.66]], "O": [[3.15, 7.3, 2.33], [0.03, 8.05, 1.39], [0.02, 2.9, 1.54], [8.9, 2.19, 10.68], [9.43, 2.39, 5.67], [8.82, 7.59, 5.41], [2.93, 8.9, 7.73], [7.51, 4.67, 4.57], [8.69, 5.13, 6.67], [2.83, 10.22, 10.17], [3.42, 4.65, 10.81], [1.84, 1.32, 0.95], [6.06, 1.4, 8.31], [5.65, 3.87, 2.77], [5.82, 9.68, 8.82], [9.22, 4.94, 2.59], [0.5, 7.2, 4.1], [7.64, 6.15, 8.84], [2.36, 2.92, 6.82], [0.12, 3.47, 7.6], [6.98, 1.16, 5.79], [9.72, 9.85, 3.4], [1.82, 6.09, 7.25], [1.07, 5.53, 1.57], [8.31, 7.24, 2.24], [3.43, 6.28, 5.03], [4.07, 0.73, 6.3], [10.54, 1.49, 3.83], [4.56, 8.42, 0.47], [6.18, 9.27, 6.06], [2.22, 9.78, 1.98], [3.9, 4.59, 7.78], [8.53, 0.68, 8.53], [8.49, 9.07, 8.05], [6.38, 1.99, 0.35], [1.26, 10.06, 4.56], [0.56, 8.97, 6.77], [7.59, 10.21, 0.9], [4.63, 10.84, 1.09], [8.94, 7.79, 10.77], [0.11, 9.17, 9.31], [1.35, 4.47, 4.97], [6.39, 6.87, 4.11], [7.16, 10.53, 3.63], [5.99, 3.84, 9.56], [7.99, 1.9, 2.77], [5.41, 5.91, 1.25], [6.01, 6.63, 6.62], [4.62, 6.83, 9.33], [7.39, 4.43, 0.96], [3.72, 9.32, 5.12], [4.19, 3.51, 5.4], [9.8, 4.98, 10.5], [2.13, 7.6, 10.14], [3.85, 2.55, 1.2], [8.25, 3.27, 8.29], [2.2, 1.79, 3.95], [9.31, 10.39, 5.99], [10.59, 10.63, 0.99], [1.1, 3.16, 10.02], [0.94, 0.9, 6.72], [0.47, 0.88, 9.08], [10.27, 6.69, 8.39], [5.19, 9.08, 3.32], [5.0, 1.16, 3.37], [3.33, 1.88, 9.09], [2.84, 4.32, 2.77], [6.07, 3.8, 7.01]], "Ti": [[2.79, 4.89, 6.3], [7.65, 6.31, 5.62], [8.74, 7.57, 9.03], [1.45, 2.37, 8.38], [3.96, 9.12, 2.04], [7.27, 2.2, 9.45], [3.47, 1.01, 0.03]]}}, "density": {"method": "The volume that VASP's r²SCAN+rVV10 gave after the learned potential's quench.", "known_error": "It was 4% from the measured density (root mean square) in 45 oxide glasses and dense films.", "g_per_cm3": 8.12}, "thermal_conductivity": {"method": "Calculated by the harmonic theory of Allen and Feldman, in r²SCAN+rVV10 without spin, by our plane-wave PAW DFT code. That relaxed the cell's atoms again at its volume, to 0.003 eV/Å, and found its force constants by perturbation theory, at 500 eV and Γ. They were interpolated to 4×4×4 wavevectors, with the long-ranged forces of the Born charges. A mode's diffusivity sums its couplings to the others by the heat flux, and we gave that sum's delta function a Gaussian's standard deviation of 1.1 meV, which is four spacings of the lower half of the modes. The modes have Bose–Einstein statistics, and the structure is frozen at every temperature. Anharmonicity, the long free paths of sound waves, any electrons' heat and a film's interfaces are left out.", "known_error": "It usually reads low, and it failed its check on films. For about 55 bulk oxide glasses at room temperature, it gave a median 0.8 of the measured value, and 0.65 to 1.1 for eight in ten. About a quarter of those were measured as diffusivities, which we multiplied by our own heat capacities. For 19 oxide and nitride films the median was 0.8 too, but that range was 0.5 to 1.6, and it predicted the changes between one laboratory's films no better than assuming none. In–Zn and In–Ga–Zn oxides read 0.45 to 0.75, and no oxide of Hf or Zr could be checked. Other temperatures are nearly unchecked, and the cold values can be much lower still, as Si₃N₄'s was at 100 K.", "at_300_k_w_per_m_k": 0.858, "along_x_y_and_z_at_300_k_w_per_m_k": [0.85, 0.895, 0.828], "by_temperature_w_per_m_k": {"100 K": 0.4, "150 K": 0.564, "200 K": 0.692, "250 K": 0.787, "300 K": 0.858, "400 K": 0.948, "500 K": 0.999, "600 K": 1.03}}, "dielectric_response": {"method": "Perturbation theory in r²SCAN+rVV10 by our DFT code, on a shifted 2×2×2 mesh, with the ions' part from the harmonic modes at Γ. One soft mode can dominate that part in a cell.", "known_error": "These weren't themselves checked against measurements. In 356 oxide cells both constants were a median 2% above those of a method in VASP, whose static constant erred by about 25% against measured oxides. That one was 1.6 to 1.8 times too high for five of nine films with much La or Zr, and only 0.4 to 0.6 of the four highest measured constants, those of Nb₂O₅, SrTa₂O₆, LaLuO₃ and a bismuth borate.", "electronic_dielectric_constant": 4.52, "static_dielectric_constant": 22.5, "mean_born_charges_e": {"Hf": 5.19, "O": -2.56, "Ti": 4.82}}, "run_times": ["r²SCAN+rVV10 relaxation, perturbation theory with a field and Allen–Feldman sums in our DFT code (102 atoms): 1,109 s on 16 vCPUs (AMD EPYC)."]}